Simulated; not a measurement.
{"formula": "BaCuTe2Se4", "space_group": "I-42m", "property": "relaxed structure and formation energy", "method": {"name": "r²SCAN+rVV10", "program": "dft"}, "notes": ["A learned potential took the relaxation's first steps, and DFT finished it. No distortion of lower symmetry was looked for, except any that an order of spins or orbitals brings, so the crystal may be unstable against one.", "The values with spin–orbit coupling rest on a further run, with no atom moved. All the others leave it out.", "The hull is built from a list of measured and predicted phases of these elements, in the same method. Most of those were relaxed by a learned potential and then loosely by DFT, which in a few left the potential's cell as it was.", "In our tests the cohesive energies of 22 transition metals missed by 0.4 eV per atom on average, and a compound carries its elements' errors in proportion.", "The states at the Fermi level are averaged over about 0.1 eV.", "The formation energy is relative to bcc Ba, fcc Cu, trigonal Te and trigonal Se.", "Our list of phases has no other structure of this formula, so none was compared."], "values": {"formation_energy_eV_per_atom": -0.643, "energy_above_hull_meV_per_atom": 50, "cohesive_energy_eV_per_atom": 3.41, "band_gap_eV": 0.0, "states_at_fermi_level_per_eV_per_atom": 0.41, "unenhanced_sommerfeld_coefficient_mJ_per_K2_per_mol_of_atoms": 0.97, "density_g_per_cm3": 5.88, "volume_Å3_per_atom": 27.24, "magnetic_order": "none", "formation_energy_with_spin_orbit_eV_per_atom": -0.644, "band_gap_with_spin_orbit_eV": 0.0, "states_at_fermi_level_with_spin_orbit_per_eV_per_atom": 0.43, "dimensions_of_bonding": 3, "is_polar": false, "nearest_neighbours_Å": {"Cu–Se": 2.41, "Te–Se": 2.78, "Ba–Se": 3.4}, "neighbours": {"Ba": "8 Se (4 at 3.40 and 4 at 3.43 Å) [BaSe₈ triangular dodecahedron]", "Cu": "4 Se at 2.41 Å [CuSe₄ tetrahedron, angles 105 to 118°]", "Te": "4 Se at 2.78 Å", "Se": "1 Cu at 2.41 Å, 2 Te at 2.78 Å and 2 Ba at 3.40 and 3.43 Å"}, "shortest_distances_of_other_pairs_Å": {"Ba–Cu": 3.98}, "lowest_mixture_of_other_formulas": [{"formula": "BaTeSe3", "space_group": "Pnma", "share_of_atoms": 0.625, "formation_energy_eV_per_atom": -1.033, "structure_is_by_analogy": true}, {"formula": "CuSe", "space_group": "P-3m1", "share_of_atoms": 0.25, "formation_energy_eV_per_atom": -0.189, "structure_is_from": "our own calculations"}, {"formula": "Te", "share_of_atoms": 0.125}], "energy_above_that_mixture_meV_per_atom": 50}, "structure": {"cell": {"a": 7.4, "c": 7.96}, "sites": [["Ba", "2a", 0, 0, 0], ["Cu", "2b", 0, 0, 0.5], ["Te", "4d", 0, 0.5, 0.25], ["Se", "8i", 0.1973, 0.1973, 0.3441]], "relaxed_in": "r²SCAN+rVV10", "before_relaxation": {"source": "a calculated one from the Alexandria database", "space_group": "I-42m", "cell": {"a": 7.458, "c": 8.23}, "sites": [["Ba", "2a", 0, 0, 0], ["Cu", "2b", 0, 0, 0.5], ["Te", "4d", 0, 0.5, 0.25], ["Se", "8i", 0.1973, 0.1973, 0.3458]]}}, "notes_on_the_results": {"notes": ["Through its 8 Se, Ba shares edges with 2 Cu and 8 Te, and corners with 8 Ba and 4 Cu. Through its 4 Se, Cu shares edges with 2 Ba, and corners with 4 Ba and 8 Te. Through its 4 Se, Te shares edges with 4 Ba, and corners with 4 Cu and 4 Te (Te–Se–Te 141°).", "No lower state came from starting with parallel spins."], "on_the_method": {"known_error": "On compounds with a large volume per atom in our tests, it missed measured formation enthalpies by 0.06 eV per atom and volumes by 1.7% on average. Its competing phases and elements may have used any of our builds. Put on one zero, their energies agreed within 0.13 meV per atom in nine of ten, but about one magnetic run in fifty ended in another state."}}, "run_times": {"relaxation_and_ground_state": ["The learned potential PET-MAD, first guess at the structure, which DFT may not use (8 atoms): 9 s on 4 vCPUs (AMD EPYC).", "r²SCAN+rVV10 single point, 5 runs (8 atoms): from 12 s (192 k-points, light settings) to 21 s (192 k-points, spin-polarised, light settings) on 4 vCPUs (AMD EPYC), summing to 83 s.", "r²SCAN+rVV10 relaxation, 2 runs (8 atoms): 13 s (192 k-points, 6 steps) and 14 s (384 k-points, 5 steps) on 16 vCPUs (AMD EPYC).", "r²SCAN+rVV10 single point with band energies (8 atoms, 192 k-points, bands at 106 k-points): 14 s on 16 vCPUs (AMD EPYC).", "r²SCAN+rVV10 single point with density of states (8 atoms, 5×5×5 k-mesh, 10×10×10 k-mesh for the density of states): 15 s on 16 vCPUs (AMD EPYC).", "r²SCAN+rVV10+SOC single point with density of states (8 atoms, 5×5×5 k-mesh, 10×10×10 k-mesh for the density of states): 31 s on 16 vCPUs (AMD EPYC).", "Together these used 29 vCPU-minutes."]}}